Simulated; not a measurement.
{"formula": "Sc4NiAu3", "space_group": "P4/mmm", "property": "relaxed structure and formation energy", "method": {"name": "r²SCAN", "program": "our DFT code", "known_error": "On alloys and other crystals with few anions or none in our tests, it missed measured formation enthalpies by 0.05 eV per atom and volumes by 1.5% on average. Its competing phases and elements may have used any of our builds. Put on one zero, their energies agreed within 0.13 meV per atom in nine of ten, but about one magnetic run in fifty ended in another state."}, "notes": ["A learned potential took the relaxation's first steps, and DFT finished it. No distortion of lower symmetry was looked for, except any that an order of spins or orbitals brings, so the crystal may be unstable against one.", "The values with spin–orbit coupling rest on a further run, with no atom moved. All the others leave it out. In our tests on six compounds, our DFT code and VASP differed by 0.01 eV per atom on average in the coupling's effect on the formation energy.", "The hull is built from a list of measured and predicted phases of these elements, in the same method. Most of those were relaxed by a learned potential and then loosely by DFT, which in a few left the potential's cell as it was.", "In our tests the cohesive energies of 22 transition metals missed by 0.4 eV per atom on average, and a compound carries its elements' errors in proportion.", "The states at the Fermi level are averaged over about 0.1 eV.", "A label such as Sc1 counts that element's sites, in the structure's order.", "The formation energy is relative to hcp Sc (ferromagnetic in r²SCAN, unlike the real metal; the moments lower that metal by about 40 meV per Sc atom), ferromagnetic fcc Ni and fcc Au.", "Our list of phases has no other structure of this formula, so none was compared."], "values": {"formation_energy_eV_per_atom": -0.746, "energy_above_hull_meV_per_atom": 17, "cohesive_energy_eV_per_atom": 4.63, "band_gap_eV": 0.0, "states_at_fermi_level_per_eV_per_atom": 0.63, "unenhanced_sommerfeld_coefficient_mJ_per_K2_per_mol_of_atoms": 1.5, "density_g_per_cm3": 9.34, "volume_Å3_per_atom": 18.44, "magnetic_order": "none", "formation_energy_with_spin_orbit_eV_per_atom": -0.772, "band_gap_with_spin_orbit_eV": 0.0, "states_at_fermi_level_with_spin_orbit_per_eV_per_atom": 0.63, "dimensions_of_bonding": 3, "is_polar": false, "nearest_neighbours_Å": {"Sc–Ni": 2.78, "Sc–Au": 2.91}, "neighbours": {"Sc1": "4 Ni at 2.78 Å, 4 Au at 2.92 Å and 6 Sc (1 at 3.02, 4 at 3.30 and 1 at 3.50 Å)", "Sc2": "8 Au (4 at 2.91 and 4 at 2.92 Å) and 6 Sc (4 at 3.30 and 2 at 3.50 Å)", "Ni": "8 Sc at 2.78 Å and 2 Au at 3.27 Å", "Au1": "8 Sc at 2.92 Å and 4 Au at 3.30 Å", "Au2": "8 Sc (4 at 2.91 and 4 at 2.92 Å), 1 Ni at 3.27 Å and 4 Au at 3.30 Å"}, "shortest_distances_of_other_pairs_Å": {"Ni–Ni": 3.3}, "lowest_mixture_of_other_formulas": [{"formula": "ScAu", "space_group": "Cmcm", "share_of_atoms": 0.625, "formation_energy_eV_per_atom": -0.86, "structure_is_by_analogy": true}, {"formula": "Sc2Au", "space_group": "Pnma", "share_of_atoms": 0.188, "formation_energy_eV_per_atom": -0.715, "structure_is_from": "the Materials Project"}, {"formula": "ScNi2", "space_group": "Fd-3m", "share_of_atoms": 0.188, "formation_energy_eV_per_atom": -0.488, "structure_is_from": "the Materials Project"}], "energy_above_that_mixture_meV_per_atom": 17}, "structure": {"cell": {"a": 3.303, "c": 13.523}, "sites": [["Sc", "2g", 0, 0, 0.1118], ["Sc", "2g", 0, 0, 0.3705], ["Ni", "1c", 0.5, 0.5, 0], ["Au", "1d", 0.5, 0.5, 0.5], ["Au", "2h", 0.5, 0.5, 0.2415]], "relaxed_in": "r²SCAN", "before_relaxation": {"source": "a calculated one from the Alexandria database", "space_group": "P4/mmm", "cell": {"a": 3.34, "c": 13.547}, "sites": [["Sc", "2g", 0, 0, 0.1124], ["Sc", "2g", 0, 0, 0.3706], ["Ni", "1c", 0.5, 0.5, 0], ["Au", "1d", 0.5, 0.5, 0.5], ["Au", "2h", 0.5, 0.5, 0.2419]]}}, "notes_on_the_results": {"notes": ["The ScAu in the mixture lies 5 meV per atom below a measured form, which is in space group Pm-3m (COD 1510291).", "The relaxed crystal is itself among the listed phases, one from Alexandria.", "No lower state came from starting with parallel or opposed spins."]}, "run_times": {"relaxation_and_ground_state": ["The learned potential PET-OMat, first guess at the structure, which DFT may not use (8 atoms): 11 s on 4 vCPUs (AMD EPYC).", "Our DFT code, r²SCAN single point, 9 runs: from 7 s (8 atoms, 256 k-points, light settings) to 40 s (16 atoms, 128 k-points, spin-polarised, light settings) on 4 vCPUs, summing to 3.1 min.", "Our DFT code, r²SCAN single point (16 atoms, 128 k-points, spin-polarised, light settings): 14 s on 16 vCPUs (AMD EPYC).", "Our DFT code, r²SCAN relaxation (8 atoms, 256 k-points, 5 steps): 10 s on 4 vCPUs (AMD EPYC 9R45).", "Our DFT code, r²SCAN single point with band energies (8 atoms, 288 k-points, bands at 162 k-points): 5 s on 16 vCPUs (AMD EPYC).", "Our DFT code, r²SCAN single point with density of states (8 atoms, 144 k-points, 1,152-point k-mesh for the density of states): 30 s on 4 vCPUs (Intel Xeon Platinum 8124M).", "Our DFT code, r²SCAN+SOC single point with density of states (8 atoms, 144 k-points, 1,152-point k-mesh for the density of states): 71 s on 4 vCPUs (Intel Xeon Platinum 8124M).", "Together these used 26 vCPU-minutes."]}}